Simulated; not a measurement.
{"formula": "ScAg2Al", "space_group": "Fm-3m", "property": "electron–phonon coupling and superconductivity", "method": {"name": "Harmonic phonons and their coupling to the electrons by linear response in r²SCAN, without spin–orbit coupling, and then the isotropic Eliashberg equations, with an assumed μ* of 0.13, the conventional value (arXiv:cond-mat/9604124), which we take at the phonons' root mean square energy", "program": "dft", "known_error": "In our tests on 39 superconductors it gave 0.3 to 5.5 times the measured transition temperature, and typically 1.3 times, on 20 its λ was typically 1.5 times the value inferred from experiment, and a few metals that hardly superconduct, or don't, got transitions of up to 12 K."}, "notes": ["The mesh of phonons stands for a supercell 14 Å wide. The electrons' smearing of 0.4 eV, with which the phonons were calculated, can hide a weak charge-density wave. For the sums over the Fermi surface, the phonons and their coupling were interpolated onto a much denser mesh.", "A transition temperature of zero means that none was found down to 0.1 K."], "structure": {"cell": {"a": 6.559}, "sites": [["Sc", "4a", 0, 0, 0], ["Ag", "8c", 0.25, 0.25, 0.25], ["Al", "4b", 0.5, 0.5, 0.5]], "relaxed_in": "r²SCAN", "starting_structure": "a measured one from the Crystallography Open Database"}, "values": {"electron_phonon_coupling_lambda": 0.32, "lambda_by_the_element_that_moves": {"Sc": 0.07, "Ag": 0.2, "Al": 0.06}, "three_lowest_branches_share_of_lambda_percent": 53, "most_strongly_coupled_share_of_the_zone_that_gives_half_of_lambda_percent": 45, "superconducting_temperature_K": 0.0, "superconducting_temperature_at_other_mu_star_K": {"0.10": 0.11, "0.16": 0}, "superconducting_temperature_anisotropic_K": 0.0, "sommerfeld_coefficient_with_phonon_enhancement_mJ_per_K2_per_mol_of_formula_units": 4.8, "states_of_both_spins_at_fermi_level_per_eV_per_atom": 0.39, "plasma_energy_eV": 4.9, "root_mean_square_fermi_speed_1e6_m_per_s": 0.64, "coupling_weighted_logarithmic_mean_phonon_energy_meV": 12, "coupling_weighted_root_mean_square_phonon_energy_meV": 17, "lambda_times_mean_square_phonon_energy_meV2": 98, "phonon_energy_below_which_half_of_lambda_lies_meV": 9.4, "highest_phonon_energy_meV": 31}, "ground_state": {"method": "r²SCAN", "program": "dft", "energy_above_hull_meV_per_atom": 0, "magnetic_order": "none"}, "notes_on_the_results": {"notes": ["With an eighth of the points on the mesh for the Fermi surface, λ comes out 3% lower. The density of states on the mesh for the Fermi surface is 3% below the converged one, so λ is probably about as much too low. The figure that is given for the states at the Fermi level is the converged one, and not the mesh's. The phonons' own mesh wasn't refined. The phonons were calculated directly at none of the wavevectors that would double the primitive cell, so an instability there could be missed."]}, "run_times": {"this_property": ["r²SCAN single point (4 atoms, 5×5×5 k-mesh): 4 s on 4 vCPUs (AMD EPYC).", "r²SCAN relaxation, 2 runs (4 atoms): 5 s (8×8×8 k-mesh, 3 steps) and 9 s (14×14×14 k-mesh, 2 steps) on 4 vCPUs (AMD EPYC).", "r²SCAN DFPT electron–phonon coupling with its ground state, Boltzmann resistivity and Eliashberg equations (4 atoms, 9×9×9 k-mesh, 3×3×3 q-mesh, 22×22×22 fine k- and q-mesh): 10 min on 16 vCPUs (AMD EPYC).", "Together these used 2.8 vCPU-hours."]}}